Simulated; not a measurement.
{"formula": "Ba2RhH5", "space_group": "I4mm", "property": "orbital make-up of the electronic states", "method": {"name": "r²SCAN, with Löwdin's projections of the states", "program": "our DFT code", "known_error": "In our tests on 61 crystals, our DFT code and VASP agreed within 0.05 eV on a centre and 1 point on a share nine times in ten, but another choice of orbitals often changes a share by 10 to 60% of itself, and typically moves a centre by 0.1 eV, or by 0.3 for an early metal's d and 0.7 for a metal's p."}, "notes": ["Our DFT code projects the states on free atoms' orbitals, made orthogonal by Löwdin's method, and our own script averages over energy, so counts and shares are approximate.", "A shell's centre is the mean energy of the middle 80% of its filled states, over all its element's atoms, and its marks are the means around their 10% and 90% points. Its count includes its share of the bonds, so a formally empty shell has one too.", "Energies are from the valence-band top, and states are counted down to −12 eV, or −17 for Ba 5p. A shell may have gaps between its marks, so its centre is a mean and needn't be a level. Weight in a distant band can pull a mark far out, and the centre too.", "The shares of the highest filled and the lowest empty state are means over any states that are degenerate with them. Those within 0.3 eV can differ, since a flatter band nearby can outweigh that state.", "The rest of the states lies in shells that aren't named, such as most elements' outer s, or in no orbital, as between the atoms. Most metals' empty p shells aren't projected on, so their neighbours' counts and shares take in part of that weight.", "The empty d shell of Ba is projected on for the shares, and not for the counts.", "The d shell of Ba is wide enough to take in part of the neighbours' states, so its weight in the filled states can be too high.", "These states are calculated without spin–orbit coupling, which would split Ba 5p."], "structure": {"cell": {"a": 5.635, "c": 8.169}, "sites": [["Ba", "4b", 0, 0.5, 0], ["Rh", "2a", 0, 0, 0.2416], ["H", "2a", 0, 0, 0.017], ["H", "8c", 0.2108, 0.2108, 0.2524]], "relaxed_in": "r²SCAN", "starting_structure": "a calculated one, made by putting other elements into a structure from the Materials Project or the Crystallography Open Database and relaxing it with the learned potential PET-OMat"}, "values": {"filled_shells": {"Ba 5p": {"electrons_per_atom": 6.0, "centre_eV": -13.87, "lower_mark_eV": -14.2, "upper_mark_eV": -13.4}, "Rh 4d": {"electrons_per_atom": 8.5, "centre_eV": -2.77, "lower_mark_eV": -5.8, "upper_mark_eV": -1.4}, "H 1s": {"electrons_per_atom": 1.4, "centre_eV": -4.42, "lower_mark_eV": -6.3, "upper_mark_eV": -2.4}}, "shares_within_0.3_eV_of_the_valence_band_top_percent": {"Rh 4d": 41, "Ba 5d": 25, "H 1s": 21, "the rest": 13}, "shares_within_0.3_eV_of_the_conduction_band_bottom_percent": {"Ba 5d": 57, "Rh 4d": 23, "H 1s": 10, "the rest": 10}, "shares_of_the_highest_filled_state_percent": {"Rh 4d": 40, "H 1s": 26, "Ba 5d": 21, "the rest": 13}, "shares_of_the_lowest_empty_state_percent": {"Ba 5d": 51, "Rh 4d": 30, "H 1s": 14, "the rest": 5}}, "ground_state": {"method": "r²SCAN", "program": "our DFT code", "energy_above_hull_meV_per_atom": 0, "magnetic_order": "none"}, "notes_on_the_results": {"notes": ["The highest energy at which Ba 5p holds most of the states is −13.41 eV, and the next band begins 6.25 eV above that.", "The remaining notes are on the crystal's structure and ground state.", "At its size, the gap in r²SCAN is typically 20 to 40% too narrow, by our tests, and can be under half the real one."]}, "run_times": {"this_property": ["Our DFT code, r²SCAN single point with density of states, 2 runs (8 atoms, 7×7×7 k-mesh, 14×14×14 k-mesh for the density of states): 14 to 15 s each on 16 vCPUs (AMD EPYC).", "Of these, the runs added for the analysis of the shells (methods run: r²SCAN) used 4.0 vCPU-minutes.", "Of these, the runs added for the analysis of the band edges (methods run: r²SCAN) used 3.7 vCPU-minutes.", "A calculation may also rest on runs that weren't added for it."]}}